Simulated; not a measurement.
{"formula": "C8H18Cl2N6O4Pt", "space_group": "P-1", "property": "electric field gradients and quadrupole couplings", "method": {"name": "r²SCAN+rVV10", "program": "dft", "known_error": "In our tests on 74 crystals, 83 quadrupole couplings of various elements lay typically 10% from the measured ones, and within 25% four times in five, though small ones can be far off."}, "notes": ["The gradients are for atoms at rest. Vzz is the tensor's principal value of largest size. A coupling is the size of eQVzz/h, for the isotope's tabulated quadrupole moment Q (Stone, IAEA, INDC(NDS)-0833, 2021). A site's number counts its element's sites in the structure's order.", "Spin–orbit coupling is left out, which can move the gradients at and beside Pt. In our tests it moved some heavy elements' by next to nothing, and Bi's in Bi₂Se₃ by over half.", "Our tests had no ²H, and no ¹⁴N in a molecule. Where water or a CH₃, NH₃ or NH₄ group turns, a measured coupling is an average, and can be far smaller.", "The remaining notes are on the crystal's structure and ground state.", "In a crystal of molecules, the gap in r²SCAN+rVV10 was typically 35 to 45% narrower than by G₀W₀ in our tests.", "With spin–orbit coupling a gap in r²SCAN+rVV10 is usually too narrow, so it needn't be nearer the real one than the gap without."], "caution": "Some of these results are doubtful; see the notes after them.", "structure": {"cell": {"a": 6.866, "b": 6.919, "c": 8.932, "alpha": 74.18, "beta": 73.01, "gamma": 63.19}, "sites": [["Pt", "1a", 0, 0, 0], ["C", "2i", 0.1263, 0.3016, 0.7105], ["C", "2i", 0.2635, 0.9394, 0.4299], ["C", "2i", 0.3277, 0.3156, 0.589], ["C", "2i", 0.4239, 0.0135, 0.7773], ["O", "2i", 0.0665, 0.5654, 0.2919], ["O", "2i", 0.4433, 0.6338, 0.1659], ["N", "2i", 0.1972, 0.1172, 0.82], ["N", "2i", 0.4545, 0.1624, 0.1364], ["N", "2i", 0.5038, 0.1099, 0.6367], ["H", "2i", 0.1659, 0.1162, 0.4069], ["H", "2i", 0.2012, 0.8568, 0.3787], ["H", "2i", 0.244, 0.8853, 0.5582], ["H", "2i", 0.3066, 0.3363, 0.4683], ["H", "2i", 0.3541, 0.4553, 0.6008], ["H", "2i", 0.2859, 0.2191, 0.1639], ["H", "2i", 0.3076, 0.6063, 0.1957], ["H", "2i", 0.4312, 0.5072, 0.8432], ["H", "2i", 0.4768, 0.7772, 0.9756], ["Cl", "2i", 0.075, 0.7309, 0.8612]], "relaxed_in": "r²SCAN+rVV10", "starting_structure": "a measured one from the Crystallography Open Database"}, "values": {"sites": {"Pt": {"Vzz_1e21_V_per_m2": null}, "C1": {"Vzz_1e21_V_per_m2": 3.42, "asymmetry": 0.39}, "C2": {"Vzz_1e21_V_per_m2": 3.46, "asymmetry": 0.07}, "C3": {"Vzz_1e21_V_per_m2": 2.84, "asymmetry": 0.24}, "C4": {"Vzz_1e21_V_per_m2": 2.32, "asymmetry": 0.31}, "O1": {"Vzz_1e21_V_per_m2": -13.7, "asymmetry": 0.36, "isotope": "17O", "quadrupole_coupling_size_MHz": 8.48, "highest_NQR_line_MHz": 2.48}, "O2": {"Vzz_1e21_V_per_m2": -13.0, "asymmetry": 0.9, "isotope": "17O", "quadrupole_coupling_size_MHz": 8.06, "highest_NQR_line_MHz": 2.17}, "N1": {"Vzz_1e21_V_per_m2": 4.62, "asymmetry": 0.83, "isotope": "14N", "quadrupole_coupling_size_MHz": 2.29, "highest_NQR_line_MHz": 2.19}, "N2": {"Vzz_1e21_V_per_m2": -6.35, "asymmetry": 0.58, "isotope": "14N", "quadrupole_coupling_size_MHz": 3.14, "highest_NQR_line_MHz": 2.81}, "N3": {"Vzz_1e21_V_per_m2": -9.98, "asymmetry": 0.03, "isotope": "14N", "quadrupole_coupling_size_MHz": 4.93, "highest_NQR_line_MHz": 3.73}, "H1": {"Vzz_1e21_V_per_m2": 2.69, "asymmetry": 0.09, "isotope": "2H", "quadrupole_coupling_size_MHz": 0.186, "highest_NQR_line_MHz": 0.144}, "H2": {"Vzz_1e21_V_per_m2": 2.68, "asymmetry": 0.06, "isotope": "2H", "quadrupole_coupling_size_MHz": 0.185, "highest_NQR_line_MHz": 0.142}, "H3": {"Vzz_1e21_V_per_m2": 2.65, "asymmetry": 0.08, "isotope": "2H", "quadrupole_coupling_size_MHz": 0.183, "highest_NQR_line_MHz": 0.141}, "H4": {"Vzz_1e21_V_per_m2": 2.66, "asymmetry": 0.04, "isotope": "2H", "quadrupole_coupling_size_MHz": 0.184, "highest_NQR_line_MHz": 0.14}, "H5": {"Vzz_1e21_V_per_m2": 2.67, "asymmetry": 0.05, "isotope": "2H", "quadrupole_coupling_size_MHz": 0.184, "highest_NQR_line_MHz": 0.141}, "H6": {"Vzz_1e21_V_per_m2": 3.39, "asymmetry": 0.18, "isotope": "2H", "quadrupole_coupling_size_MHz": 0.234, "highest_NQR_line_MHz": 0.186}, "H7": {"Vzz_1e21_V_per_m2": 3.37, "asymmetry": 0.13, "isotope": "2H", "quadrupole_coupling_size_MHz": 0.233, "highest_NQR_line_MHz": 0.182}, "H8": {"Vzz_1e21_V_per_m2": 3.91, "asymmetry": 0.09, "isotope": "2H", "quadrupole_coupling_size_MHz": 0.27, "highest_NQR_line_MHz": 0.209}, "H9": {"Vzz_1e21_V_per_m2": 2.56, "asymmetry": 0.2, "isotope": "2H", "quadrupole_coupling_size_MHz": 0.177, "highest_NQR_line_MHz": 0.141}, "Cl": {"Vzz_1e21_V_per_m2": 19.4, "asymmetry": 0.29, "Vzz_axis": "towards a neighbouring Pt", "isotope": "35Cl", "quadrupole_coupling_size_MHz": 38.3, "highest_NQR_line_MHz": 19.4}}}, "ground_state": {"method": "r²SCAN+rVV10", "program": "dft", "energy_above_hull_meV_per_atom": 141, "magnetic_order": "none"}, "notes_on_the_results": {"notes": ["In 10²¹ V/m², Vzz comes out as −12.4 (asymmetry 0.24) at Pt. That isn't given as a value, since it's what is left of large parts that cancel, on which our codes have disagreed.", "By Löwdin's projections, Cl's p orbital along the axis of Vzz holds 1.62 electrons, and the two across it 1.94 each on average. These counts move charge from anions to cations, so they compare only between sites with like neighbours, and to about 0.03 electron. In our tests such counts followed large changes of a gradient, but not always those of about 10%.", "Where the asymmetry is near 1, Vzz's sign and axis say little.", "The remaining notes are on the crystal's structure and ground state.", "Its volume ends 8% smaller than in the measured structure from which it began. The calculation leaves out thermal and zero-point expansion."]}, "run_times": {"this_property": ["r²SCAN+rVV10 single point with electric field gradients (39 atoms, 120 k-points): 19 s on 16 vCPUs (AMD EPYC).", "r²SCAN+rVV10 single point (39 atoms, 120 k-points): 28 s on 16 vCPUs (AMD EPYC).", "Together these used 13 vCPU-minutes."]}}